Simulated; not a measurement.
{"title": "an adsorbed NiCl taking Cl from the terrace, and leaving as NiCl₂, on NiAl(110) with 4 Cl on the cell's terrace", "sort": "a metal adatom's uptake of a ligand, and its desorption", "process": "chemical etching, by neutral molecules or atoms in a vacuum, with no ions, light or solvent", "equation": "*NiCl + *Cl → NiCl₂(g)", "notation": "A star marks an atom or group that is bound to the metal, and (g) one molecule in the gas. The adatom is written with every ligand that touches it, whether or not that also touches the terrace.", "surface": "NiAl(110), with one Ni adatom as *NiCl, and 4 further Cl on the terrace in each cell (4.3 per nm²). A learned potential relaxed 240 arrangements, and DFT 3 of the lowest that have just those ligands on the adatom, a further Cl near it and a whole terrace. The lowest that kept those ligands and the terrace in DFT began the search for paths. But the energies count from a form that r²SCAN+rVV10 puts about 0.18 eV lower. It came from a later check, which compared the minima that DFT had already met with any new ones that a learned potential proposed and DFT relaxed, with the further Cl at any distance. Another may be lower still.", "series": [{"series": "A metal's adatom takes a ligand from the terrace and desorbs (the element that it takes: Cl; the atoms of that element that it already has: 1; its other ligands, which are O atoms: 0; the atoms of that element on the cell's terrace: 4)", "what_changes": "the metal and its face", "here": "Ni on NiAl(110)"}, {"series": "A metal's adatom takes a ligand from the terrace and desorbs (the metal and its face: Ni on NiAl(110); the atoms of that element that it already has: 1; its other ligands, which are O atoms: 0; the atoms of that element on the cell's terrace: 4)", "what_changes": "the element that it takes", "here": "Cl"}, {"series": "A metal's adatom takes a ligand from the terrace and desorbs (the metal and its face: Ni on NiAl(110); the element that it takes: Cl; the atoms of that element that it already has: 1; its other ligands, which are O atoms: 0)", "what_changes": "the atoms of that element on the cell's terrace", "here": 4}], "method": {"slab": "The slab was cut from the bulk crystal, with 4 atomic layers. The lowest 2 are held at the bulk's places. For this record DFT relaxed all but the 32 held atoms of the slab's 70 (Al₃₂Ni₃₃Cl₅), in a periodic cell of 11.43 by 9.90 Å at 125° (0.92 nm²) that is 22.5 Å high.", "dft": "Plane-wave PAW DFT, with a cutoff of 510 eV (around which the plane waves fade out), a 3×3 mesh of k-points centred on Γ, Gaussian smearing of 0.2 eV and a dipole correction. Each gas is one molecule in a box, at the same cutoff. Structures were converged on r²SCAN+rVV10's own forces, to 0.03 eV/Å unless a doubt says otherwise, by our optimiser, in which a learned potential only chooses the next point. Each energy is then a single point with a search for lower electronic states, magnetic ones included. The values in rev-vdW-DF2 and RPBE are such single points on r²SCAN+rVV10's structures, and not those methods' own minima or saddles. RPBE has no dispersion term, so can put a state that dispersion binds, as it does a large adsorbed molecule, far too high.", "search": "Paths were searched with the potential PET-MAD (PET-MAD-S 1.6, learned from r²SCAN without spin), with D3(BJ) added. From 6 choices of reacting atoms it relaxed 378 poses with the bonds half made, tried to climb from 23 of them to saddles, and drove the bonds from 40 other starts, and found 40 paths, repeats included. The choices were of these sorts: with Cl pulled along the terrace; with Cl pulled off the terrace. 6 of the lowest paths were then tried in DFT. The record gives the lowest, preferring those without side reactions. Each saddle has a negative curvature in DFT, and was followed down on both sides. A lower path, or another reaction altogether, may exist. Beside those counts, a second search from 54 new starts, with another learned potential, offered DFT two further paths. The path that is given came from it. The path leaves out a move of over 1 Å on the terrace. So a learned potential tried 268 hops, turns and uptakes, in search of a whole route, with any minima that the terrace's symmetry or an exchange of like atoms relates taken as one. DFT sized 1 route, by a few steps of relaxation at new minima, and across the proposed modes of new saddles.", "zero_point_terms": "They are harmonic, from the vibrations of 9 atoms at and around the reacting bonds, with all the others held.", "warnings": "The optimiser's points go through the program's interface for dynamics, which can warn of a trajectory's energy whenever the search jumps to an unrelated structure. A real change of electronic state at a given structure shows against its single point, and is then listed as a doubt."}, "known_errors": ["This sort of step hasn't been checked against measurements. In a related check of 14 measured bonds of H, O, Cl and I atoms to metals, r²SCAN+rVV10 overbound by a mean 12% (28% in the four with a halogen), where RPBE erred by 5%.", "In 25 such steps whose site and path were searched again, from other seeds and harder, the barrier moved by a mean 0.09 eV (16%). It fell by 0.1 to 0.2 eV in four, and rose by 0.1 to 0.5 eV in six. ", "Energies are electronic ones, extrapolated to no smearing, with no zero-point, thermal or entropy terms and no spin–orbit coupling. They hold for this slab and coverage, and the slab's size wasn't varied for this case.", "The adatom stands for one that a step edge, an ion or earlier etching has supplied, and the cost of making it isn't included. Real metals often etch through a thicker reacted layer, or as dimers and trimers, which weren't calculated."], "doubts": ["The leaving molecule has an open shell, for which semilocal DFT without spin–orbit coupling is less sure. That bears only on the energies to the gas."], "reacting_bonds": {"mechanism_searched": "The adatom binds one more Cl, which may also stay bound to the terrace. The path ends at the adsorbed NiCl₂, if that has a minimum, and the desorption is then given only as an energy.", "bonds_to_form": ["Ni65–Cl67"], "bonds_free_to_break_or_stay": ["Ni54–Cl67", "Ni56–Cl67", "Al59–Cl67"]}, "outcome": "One saddle was found on the path. The step's largest rise is from the surface before the step to the products apart. The path's end is barely a minimum, and would hardly last. At the path's end the new ligand is on 1 terrace atom.", "values": [{"quantity": "barrier", "definition": "The energy of the saddle less that of the surface before the step. The path itself starts 0.09 eV above the latter, and no saddle between those two was converged.", "eV": {"r²SCAN+rVV10": 0.22, "rev-vdW-DF2": 0.44, "RPBE": 0.5}, "agreement": "The slab's 2 methods with dispersion span 0.22 eV, or 100% of r²SCAN+rVV10's value.", "zero_point_term_to_add_eV": {"r²SCAN+rVV10": 0.0}}, {"quantity": "reverse barrier", "definition": "The energy of the saddle less that of the path's end.", "eV": {"r²SCAN+rVV10": 0.01, "rev-vdW-DF2": -0.03, "RPBE": -0.02}, "agreement": "The slab's 2 methods with dispersion lie on both sides of zero, and span 0.04 eV.", "zero_point_term_to_add_eV": {"r²SCAN+rVV10": 0.0}}, {"quantity": "largest rise", "definition": "Each method's own largest rise from one state to a later one, between the reactants and the products, among the states that it calculated. In r²SCAN+rVV10 it's from the surface before the step to the products apart.", "eV": {"r²SCAN+rVV10": 2.84, "rev-vdW-DF2": 3.16, "RPBE": 1.95}, "agreement": "The slab's 2 methods with dispersion span 0.32 eV, or 11% of r²SCAN+rVV10's value.", "zero_point_term_to_add_eV": {"r²SCAN+rVV10": -0.02}}, {"quantity": "reaction energy", "definition": "The energy of the products apart less that of the surface before the step. It's negative where the step releases energy. The surface after is the lowest of 6 relaxed forms.", "eV": {"r²SCAN+rVV10": 2.84, "rev-vdW-DF2": 3.16, "RPBE": 1.95}, "agreement": "The slab's 2 methods with dispersion agree on the sign, and span 0.32 eV, or 11% of r²SCAN+rVV10's value. RPBE, without dispersion, has the same sign as r²SCAN+rVV10.", "zero_point_term_to_add_eV": {"r²SCAN+rVV10": -0.02}}, {"quantity": "reaction energy before anything leaves", "definition": "The energy of the path's end less that of the surface before the step. The path's end may not be the adsorbed product's lowest form.", "eV": {"r²SCAN+rVV10": 0.21, "rev-vdW-DF2": 0.47, "RPBE": 0.52}, "agreement": "The slab's 2 methods with dispersion agree on the sign, and span 0.26 eV, or 124% of r²SCAN+rVV10's value. RPBE, without dispersion, has the same sign as r²SCAN+rVV10.", "zero_point_term_to_add_eV": {"r²SCAN+rVV10": 0.0}}, {"quantity": "desorption energy of what leaves", "definition": "The energy of the products apart less that of the path's end. It includes the surface's relaxation afterwards, and no barrier to it was searched for. The path's end may not be the adsorbed product's lowest form.", "eV": {"r²SCAN+rVV10": 2.63, "rev-vdW-DF2": 2.69, "RPBE": 1.42}, "agreement": "The slab's 2 methods with dispersion agree on the sign, and span 0.06 eV, or 2% of r²SCAN+rVV10's value. RPBE, without dispersion, has the same sign as r²SCAN+rVV10.", "zero_point_term_to_add_eV": {"r²SCAN+rVV10": -0.02}}, {"quantity": "reaction energy to the lowest adsorbed product found", "definition": "The energy of the lowest adsorbed product found, less that of the surface before the step. It came from a later check, which compared the minima that DFT had already met with any new ones that a learned potential proposed and DFT relaxed. No path to it is given. In it the adatom is on 4 terrace atoms, and has Cl at 2.19 Å (on 1 terrace atom) and Cl at 2.19 Å (on 1 terrace atom).", "eV": {"r²SCAN+rVV10": -0.31, "rev-vdW-DF2": -0.14, "RPBE": -0.17}, "agreement": "The slab's 2 methods with dispersion agree on the sign, and span 0.17 eV, or 55% of r²SCAN+rVV10's value. RPBE, without dispersion, has the same sign as r²SCAN+rVV10."}, {"quantity": "desorption energy from the lowest adsorbed product found", "definition": "The energy of the products apart less that of this adsorbed product. No barrier to it was searched for.", "eV": {"r²SCAN+rVV10": 3.15, "rev-vdW-DF2": 3.3, "RPBE": 2.12}, "agreement": "The slab's 2 methods with dispersion agree on the sign, and span 0.15 eV, or 5% of r²SCAN+rVV10's value. RPBE, without dispersion, has the same sign as r²SCAN+rVV10."}], "rate_constants": {"about": "log₁₀ of rates in s⁻¹ over one saddle at one site, by harmonic transition-state theory. Each takes its method's energies, and r²SCAN+rVV10's quantum vibrations of the atoms that the zero-point terms cover, with those under 50 cm⁻¹ raised to that. The spread is that of the methods with dispersion. It isn't the whole error, since tunnelling, other paths, anharmonic motion and the other atoms' entropy are left out. None is given where a barrier is too low for the theory, or from a molecule that the method binds by under 3kT. They haven't been checked against measurements, and aren't rates of growth or etching.", "tables": [{"of": "From the surface before the step over the saddle. The products lie above this saddle, so the whole step can be far slower.", "rates": [{"celsius": 25, "log10_per_second": {"r²SCAN+rVV10": 8.5, "rev-vdW-DF2": 4.8, "RPBE": 3.8}, "spread_in_decades": 3.7}, {"celsius": 250, "log10_per_second": {"r²SCAN+rVV10": 10.1, "rev-vdW-DF2": 8.0, "RPBE": 7.4}, "spread_in_decades": 2.1}, {"celsius": 600, "log10_per_second": {"r²SCAN+rVV10": 10.9, "rev-vdW-DF2": 9.7, "RPBE": 9.3}, "spread_in_decades": 1.2}]}]}, "notes": ["In the surface after the step the other adsorbed Cl atoms are in the lowest arrangement that was relaxed for this record, so the energies to the gas include their rearranging."], "states": {"about": "All of these are r²SCAN+rVV10's, unless a key names another method. An atom's number is its place in the cell, and a bonded neighbour is any atom within about 1.3 times the sum of the covalent radii, which at a saddle can be a mere contact. Energies count from the surface before the step, with any arriving gas far away. An imaginary wavenumber is from DFT's curvature along a direction that the optimiser's model gave, so its size is a lower limit. Atoms' moments are Hirshfeld's. Where a molecule has no bound empty level, its LUMO is a state of its box. A d band's centre is taken from 10 eV below the Fermi level to 5 eV above. The dipole is the whole cell's, and is positive where its positive end is on top.", "in_order": [{"state": "the surface before the step", "is": "a minimum", "energy_eV": 0.0, "lengths_Å": {"Ni65–Cl67": 4.01, "Ni54–Cl67": 4.88, "Ni56–Cl67": 3.7, "Al59–Cl67": 2.82}, "bonded_neighbours_Å": {"Ni54": "Al46 2.31, Al44 2.38, Al59 2.42, Al62 2.44, Al60 2.52, Al57 2.56, Ni38 2.70, Ni39 2.70, Ni56 2.73", "Ni56": "Al46 2.35, Al48 2.37, Al62 2.43, Al59 2.44, Al64 2.48, Al61 2.50, Ni40 2.71, Ni54 2.73, Ni33 2.76", "Al59": "Ni54 2.42, Ni56 2.44, Ni40 2.50, Ni38 2.50, Ni51 2.52, Ni53 2.54, Cl70 2.57, Cl67 2.82, Al61 2.86, Al57 2.86, Al43 2.91, Al46 2.92", "Ni65": "Cl66 2.16, Ni55 2.32, Ni49 2.35, Al63 2.47, Al62 2.56", "Cl67": "Al61 2.33, Al59 2.82, Ni53 2.34"}, "bader_charges_e": {"Ni54": -1.77, "Ni56": -1.92, "Al59": 1.86, "Ni65": -0.16, "Cl67": -0.74}, "moments_muB": {"cell": 0.9, "Ni54": 0.0, "Ni56": 0.0, "Al59": 0.0, "Ni65": 0.73, "Cl67": 0.0}, "work_function_eV": 4.94, "d_band_centres_from_the_fermi_level_eV": {"Ni54": -1.84, "Ni56": -1.84, "Ni65": -1.54}, "dipole_e_Å": 0.05}, {"state": "the path's start", "is": "a minimum", "energy_eV": 0.09, "lengths_Å": {"Ni65–Cl67": 4.28, "Ni54–Cl67": 4.52, "Ni56–Cl67": 3.42, "Al59–Cl67": 2.54}, "other_bonds_since_the_reactants": "Ni54–Cl68, Ni56–Cl69 and Al58–Cl70 formed, and Al57–Cl70, Al58–Cl69 and Al59–Cl70 parted"}, {"state": "the saddle", "is": "a saddle", "energy_eV": 0.22, "lengths_Å": {"Ni65–Cl67": 2.85, "Ni54–Cl67": 5.73, "Ni56–Cl67": 3.97, "Al59–Cl67": 3.88}, "angles_deg": {"Ni54–Cl67–Ni65": 142, "Ni56–Cl67–Ni65": 119, "Al59–Cl67–Ni65": 130}, "imaginary_wavenumber_per_cm": 39, "bonded_neighbours_Å": {"Ni54": "Al59 2.40, Al46 2.41, Al44 2.42, Al62 2.51, Al57 2.53, Al60 2.55, Cl68 2.49, Ni52 2.75", "Ni56": "Al46 2.40, Al48 2.42, Al59 2.42, Al62 2.50, Al64 2.55, Al61 2.57, Cl69 2.49, Ni40 2.76, Ni50 2.78", "Al59": "Ni54 2.40, Ni56 2.42, Ni40 2.46, Ni38 2.48, Ni51 2.50, Ni53 2.51, Al46 2.80, Al57 2.81, Al61 2.89, Al43 2.98", "Ni65": "Cl66 2.21, Ni55 2.27, Ni49 2.48, Al63 2.49, Al62 2.70", "Cl67": "Al61 2.24"}, "bader_charges_e": {"Ni54": -1.48, "Ni56": -1.45, "Al59": 1.62, "Ni65": 0.1, "Cl67": -0.77}, "moments_muB": {"cell": 1.04, "Ni54": 0.0, "Ni56": 0.0, "Al59": 0.0, "Ni65": 0.91, "Cl67": 0.01}, "work_function_eV": 4.97, "dipole_e_Å": 0.03, "other_bonds_since_the_reactants": "Ni53–Cl70, Ni54–Cl68, Ni56–Cl69 and Al58–Cl70 formed, and Ni53–Cl67, Al57–Cl70, Al58–Cl69 and Al59–Cl70 parted"}, {"state": "the path's end", "is": "a minimum", "energy_eV": 0.21, "lengths_Å": {"Ni65–Cl67": 2.48, "Ni54–Cl67": 5.92, "Ni56–Cl67": 4.1, "Al59–Cl67": 4.06}, "bonded_neighbours_Å": {"Ni54": "Al59 2.40, Al46 2.41, Al44 2.43, Al62 2.51, Al57 2.53, Al60 2.55, Cl68 2.48, Ni52 2.75", "Ni56": "Al46 2.41, Al59 2.42, Al48 2.42, Al62 2.52, Al64 2.55, Al61 2.58, Cl69 2.48, Ni50 2.76, Ni40 2.76", "Al59": "Ni54 2.40, Ni56 2.42, Ni40 2.46, Ni38 2.49, Ni53 2.50, Ni51 2.51, Al46 2.80, Al57 2.81, Al61 2.90, Al43 2.99", "Ni65": "Cl66 2.24, Cl67 2.48, Ni55 2.26, Ni49 2.58, Al63 2.48, Al62 2.81", "Cl67": "Al61 2.30, Ni65 2.48"}, "bader_charges_e": {"Ni54": -1.47, "Ni56": -1.41, "Al59": 1.62, "Ni65": 0.18, "Cl67": -0.75}, "moments_muB": {"cell": 1.06, "Ni54": 0.0, "Ni56": 0.0, "Al59": 0.0, "Ni65": 0.96, "Cl67": 0.02}, "work_function_eV": 4.95, "dipole_e_Å": 0.04, "other_bonds_since_the_reactants": "Ni53–Cl70, Ni54–Cl68, Ni56–Cl69 and Al58–Cl70 formed, and Ni53–Cl67, Al57–Cl70, Al58–Cl69 and Al59–Cl70 parted"}, {"state": "the surface after the step", "is": "a minimum", "bonded_neighbours_Å": {"Ni54": "Al46 2.37, Al44 2.38, Al57 2.41, Al62 2.45, Al60 2.46, Al59 2.50, Ni39 2.78, Ni38 2.78", "Ni56": "Al46 2.41, Al59 2.42, Al48 2.44, Al64 2.50, Al61 2.50, Al62 2.54, Cl68 2.42", "Al59": "Ni56 2.42, Ni53 2.48, Ni51 2.50, Ni54 2.50, Ni40 2.51, Ni38 2.52, Al61 2.84, Al57 2.87, Al43 2.88, Al46 2.88"}, "bader_charges_e": {"Ni54": -1.92, "Ni56": -1.42, "Al59": 1.56}, "work_function_eV": 4.83, "dipole_e_Å": 0.1}, {"state": "the leaving gas", "is": "a molecule of NiCl₂", "lengths_Å": {"Ni65–Cl67": 2.04}, "bonded_neighbours_Å": {"Ni65": "Cl67 2.04, Cl66 2.04", "Cl67": "Ni65 2.04"}, "bader_charges_e": {"Ni65": 0.99, "Cl67": -0.49}, "moments_muB": {"molecule": 2.0, "Ni65": 1.55, "Cl66": 0.22, "Cl67": 0.22}, "homo_lumo_gap_eV": {"r²SCAN+rVV10": 2.19}}]}, "structures": {"about": "Positions in Å of the reacting groups and the atoms that hold them, with the vacuum along +z. The minima and saddles are r²SCAN+rVV10's. The slab is periodic in its plane, so two bonded atoms may be printed a cell apart.", "the path's start": "Ni49 2.85 4.07 11.90; Ni53 -2.83 4.04 11.89; Ni54 -0.02 -0.01 11.98; Ni55 0.02 4.06 11.86; Ni56 -2.89 8.12 11.89; Al59 -4.29 6.13 12.12; Al61 -1.41 6.04 12.06; Al62 1.42 2.05 12.11; Al63 1.44 6.11 12.34; Ni65 1.38 4.04 13.74; Cl66 1.40 5.96 14.76; Cl67 -2.68 5.39 13.94", "the saddle": "Ni49 2.82 4.06 11.91; Ni53 -2.98 4.05 11.92; Ni54 -0.01 0.02 11.98; Ni55 0.07 4.04 11.82; Ni56 -2.85 8.09 11.98; Al59 -4.32 6.17 12.07; Al61 -1.44 5.97 12.25; Al62 1.43 2.06 12.13; Al63 1.48 6.15 12.27; Ni65 1.20 4.19 13.78; Cl66 1.99 6.05 14.65; Cl67 -1.32 5.35 14.40", "the path's end": "Ni49 2.80 4.06 11.93; Ni53 -2.98 4.06 11.92; Ni54 -0.01 0.02 11.99; Ni55 0.07 4.03 11.79; Ni56 -2.84 8.08 11.99; Al59 -4.31 6.16 12.08; Al61 -1.43 5.94 12.27; Al62 1.43 2.06 12.14; Al63 1.49 6.15 12.25; Ni65 1.04 4.28 13.81; Cl66 2.10 6.08 14.61; Cl67 -1.13 5.28 14.46"}, "run_times": ["search for an adatom's site with the learned potential PET-MAD and D3(BJ), 2 runs (70 atoms): 333 to 353 s each on 16 vCPUs (Intel Xeon).", "r²SCAN+rVV10 relaxation, with the learned potential PET-MAD choosing the steps, 16 runs (67 to 70 atoms): 57 to 844 s each on 16 vCPUs (AMD EPYC, AMD EPYC 9755, Intel Xeon 6975P-C).", "r²SCAN+rVV10 single point, with a search for lower electronic states, 18 runs (67 to 70 atoms): 240 to 761 s each on 16 vCPUs (AMD EPYC, AMD EPYC 9755, Intel Xeon).", "r²SCAN+rVV10 relaxations of a molecule in the DFT code, from several shapes and spins (3 atoms): 1,708 s on 8 vCPUs (AMD EPYC).", "starts for a second search with the learned potential PET-MAD and D3(BJ), 2 runs (70 atoms): 206 to 347 s each on 8 vCPUs (AMD EPYC).", "searches for saddles and their ends with a learned potential, and not DFT, 7 runs (70 atoms): 22 to 64 s each on one shared H100.", "single points on a second search's paths with the learned potential PET-MAD and D3(BJ), 2 runs (70 atoms): 37 to 72 s each on 4 vCPUs (AMD EPYC).", "search for the step's paths with the learned potential PET-MAD and D3(BJ), 2 runs (70 atoms): 712 to 900 s each on 16 vCPUs (Intel Xeon).", "r²SCAN+rVV10 search for saddles and their ends in the DFT code, with the learned potential PET-MAD choosing the steps (70 atoms): 3,109 s on 16 vCPUs (AMD EPYC).", "relaxations with the learned potential PET-MAD and D3(BJ) (67 atoms): 480 s on 8 vCPUs (AMD EPYC).", "r²SCAN+rVV10 relaxation of a molecule in the DFT code, with the learned potential PET-MAD choosing the steps, 2 runs (3 atoms): 103 to 156 s each on 8 vCPUs (AMD EPYC, Intel Xeon).", "r²SCAN+rVV10 single point of a molecule in the DFT code, with a search for lower electronic states, 2 runs (3 atoms): 45 to 75 s each on 8 vCPUs (AMD EPYC).", "rev-vdW-DF2 single point of a molecule in the DFT code, with a search for lower electronic states (3 atoms): 40 s on 8 vCPUs (AMD EPYC).", "RPBE single point of a molecule in the DFT code, with a search for lower electronic states (3 atoms): 25 s on 8 vCPUs (AMD EPYC).", "rev-vdW-DF2 single point, with a search for lower electronic states, 2 runs (70 atoms): 247 to 356 s each on 16 vCPUs (AMD EPYC 9755).", "RPBE single point, with a search for lower electronic states, 2 runs (70 atoms): 241 to 262 s each on 16 vCPUs (AMD EPYC 9755).", "rev-vdW-DF2 single points on 3 structures in the DFT code, with a search for lower electronic states (70 atoms): 678 s on 16 vCPUs (AMD EPYC 9755).", "RPBE single points on 3 structures in the DFT code, with a search for lower electronic states (70 atoms): 577 s on 16 vCPUs (AMD EPYC 9755).", "r²SCAN+rVV10 force constants by finite differences in the DFT code, 4 runs (67 to 70 atoms): 1,139 to 3,553 s each on 16 vCPUs (AMD EPYC, AMD EPYC 9755, Intel Xeon).", "r²SCAN+rVV10 force constants by finite differences in the DFT code (3 atoms): 90 s on 8 vCPUs (AMD EPYC).", "relaxations with a learned potential, and not DFT (70 atoms): 1 s on one shared H100.", "r²SCAN+rVV10 rough relaxation of a proposed saddle across its mode in the DFT code, with the learned potential PET-MAD choosing the steps, 3 runs (70 atoms): 500 to 806 s each on 16 vCPUs (AMD EPYC 9755).", "r²SCAN+rVV10 rough relaxation of a proposed minimum in the DFT code, with the learned potential PET-MAD choosing the steps, 2 runs (70 atoms): 630 to 631 s each on 16 vCPUs (AMD EPYC 9755, Intel Xeon Platinum 8488C)."]}